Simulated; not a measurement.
{"conductor": "CoAl (CsCl type)", "space_group": "Pm-3m (221)", "shape": "a free-standing (110) film", "atoms_in_the_bare_cut's_repeat": "Al6Co6", "cover_on_the_upper_face": "Cl", "nominal_thickness_nm_at_PBEsol's_lattice": 1.2, "series": ["The (110) films of CoAl (CsCl type), with Cl on the upper face", "Covers on the 1.20 nm (110) film of CoAl (CsCl type)"], "about": "The ballistic conductance counts the channels that are open along the current, with the atoms at rest. It's the most that this perfect periodic structure could pass, with ideal contacts, and isn't a resistivity: a real line conducts far less once it's longer than a mean free path, and roughness can scatter its surface's states most.", "method": "Plane-wave PAW DFT in VASP, in PBEsol, r²SCAN and RPBE, at 450 eV, with the datasets Al, Cl and Co, about 13 Å of vacuum and no dipole correction. The structure is PBEsol's, and in r²SCAN and RPBE it's scaled evenly to that method's own bulk volume, without being relaxed again. The self-consistent run, which gives the work function, has a Gaussian smearing of 0.06 eV, and k-points that span 60 Å or more. In its fixed potential we took the bands and their slopes at 1584 k-points in PBEsol, on a mesh that is 3 times as fine near the Fermi level. Our own script then continued each level linearly across its cell of that mesh, found the chemical potential at 300 K, and averaged the number of open channels over the electrons' energies. The bulk's values are calculated likewise, along the same direction. The nominal thickness is that of a layer that holds the conductor's atoms at the bulk's mean volume for an atom. The adsorption energy is over the bare film and half of a molecule of Cl2, at 0 K and with no zero-point energy, so a negative one binds. 1 fΩ m² is 10⁻¹⁵ Ω m², and one quantum is 77.5 µS.", "structure_found_by": "It's a flat cut through the crystal. It keeps PBEsol's bulk lattice along its plane, in the shortest repeat. PBEsol relaxed all its atoms, both as cut and from a shaken start with no symmetry. The shaken one ended no lower, to within 5 meV, so PBEsol then relaxed the other. Longer repeats and other packings weren't searched, so it needn't be the lowest form, and a real film might reconstruct or break up. One Cl atom in each repeat was then set on the upper face at 6 places in turn, and the whole film was shaken and relaxed in PBEsol. Those ended up to 0.18 eV apart, and PBEsol relaxed the lowest, in any symmetry that it nearly had and that cost it no energy. It did the same for the next that was over 0.02 eV higher, and this is the lower of the two. Other coverages, other orders and starts beneath the face weren't tried. The cover has one atom in each repeat of the bare film, or 8.9 per nm². It's perfectly ordered, so it changes the bands but scatters nothing. Its atoms lie 2.8 Å apart, in rows that are 4.0 Å apart and run at 0° to [001] and 90° to [1-10]. PBEsol's relaxation has 0.1 eV of smearing, and k-points that span 40 Å or more. With those it also tried a start with parallel moments and one with mixed signs. No moment of 0.1 μB stayed that lowers the cell by 3 meV, so the final runs start with no spin.", "tests": "Our sums gave free electrons' exact conductance within 1% in one, two and three dimensions, but they can miscount at a node or a small gap, usually upwards, unless the mesh there is very fine. Several metals' bulk conductances are within about 1% of those that a second code, our DFT code, gave by another method, and CoSi's and CuAl2's within 3%. A finer mesh moved most tested bulks' by at most about 1%. In seven films, of Cu, Ru, Mo, NiAl, MoP, CoSi and NbAs, a cutoff of 600 eV, 5 Å more vacuum, denser k-points or a finer mesh for the bands moved r²SCAN's conductance by at most 1.1%, its excess energy by 0.4% and its work function by 0.03 eV (0.7%). ", "lab_check": "The conductance hasn't been checked against measurements. The work functions missed our check, on 24 clean faces of ten elements, in films of 1.5 nm or more, against Derry, Kern and Worth's recommended values (as arXiv:1902.07811 quotes them). On average r²SCAN's were 0.28 eV (5.9%) off, PBEsol's 0.20 eV (4.2%) and RPBE's 0.41 eV (8.7%), mostly too low, where our mark was 5%. Their changes between faces were 38 to 43% off, against a mark of 35%, though about 89% had the right sign.", "results": {"PBEsol": {"ballistic_conductance_along": {"[001]": {"in_quanta_of_2e2_over_h_per_nm_of_width": 8.78, "per_area_of_the_cross_section_per_fOhm_m2": 0.568, "the_bulk's_per_fOhm_m2": 0.486, "over_the_bulk's": 1.17, "over_the_bare_film's": 0.876, "quanta_with_the_chemical_potential_shifted_by_eV": {"-0.2": 13.9, "-0.1": 11.3, "+0.1": 8.0, "+0.2": 7.62}, "conductivity_over_the_bulk's_if_all_states_had_one_lifetime": 0.841}, "[1-10]": {"in_quanta_of_2e2_over_h_per_nm_of_width": 4.94, "per_area_of_the_cross_section_per_fOhm_m2": 0.319, "the_bulk's_per_fOhm_m2": 0.436, "over_the_bulk's": 0.732, "over_the_bare_film's": 0.765, "quanta_with_the_chemical_potential_shifted_by_eV": {"-0.2": 6.44, "-0.1": 5.24, "+0.1": 4.9, "+0.2": 5.25}, "conductivity_over_the_bulk's_if_all_states_had_one_lifetime": 0.405}}, "density_of_states_at_the_chemical_potential_per_eV_and_atom_of_the_conductor": 0.45, "the_bulk's_density_of_states": 0.343, "mean_of_the_two_faces'_work_functions_eV": 4.96, "adsorption_energy_eV_per_atom": -1.83}, "r²SCAN": {"lengths_scaled_by": 0.9994, "ballistic_conductance_along": {"[001]": {"in_quanta_of_2e2_over_h_per_nm_of_width": 8.93, "per_area_of_the_cross_section_per_fOhm_m2": 0.578, "the_bulk's_per_fOhm_m2": 0.416, "over_the_bulk's": 1.39, "over_the_bare_film's": 0.852, "quanta_with_the_chemical_potential_shifted_by_eV": {"-0.2": 10.9, "-0.1": 10.2, "+0.1": 7.73, "+0.2": 7.77}, "conductivity_over_the_bulk's_if_all_states_had_one_lifetime": 1.07}, "[1-10]": {"in_quanta_of_2e2_over_h_per_nm_of_width": 5.13, "per_area_of_the_cross_section_per_fOhm_m2": 0.332, "the_bulk's_per_fOhm_m2": 0.379, "over_the_bulk's": 0.875, "over_the_bare_film's": 0.788, "quanta_with_the_chemical_potential_shifted_by_eV": {"-0.2": 6.35, "-0.1": 5.68, "+0.1": 4.43, "+0.2": 4.48}, "conductivity_over_the_bulk's_if_all_states_had_one_lifetime": 0.483}}, "density_of_states_at_the_chemical_potential_per_eV_and_atom_of_the_conductor": 0.44, "the_bulk's_density_of_states": 0.299, "mean_of_the_two_faces'_work_functions_eV": 4.99, "adsorption_energy_eV_per_atom": -1.83}, "RPBE": {"lengths_scaled_by": 1.0172, "ballistic_conductance_along": {"[001]": {"in_quanta_of_2e2_over_h_per_nm_of_width": 8.5, "per_area_of_the_cross_section_per_fOhm_m2": 0.54, "the_bulk's_per_fOhm_m2": 0.467, "over_the_bulk's": 1.16, "over_the_bare_film's": 0.858, "quanta_with_the_chemical_potential_shifted_by_eV": {"-0.2": 12.4, "-0.1": 10.7, "+0.1": 7.84, "+0.2": 7.52}, "conductivity_over_the_bulk's_if_all_states_had_one_lifetime": 0.846}, "[1-10]": {"in_quanta_of_2e2_over_h_per_nm_of_width": 4.89, "per_area_of_the_cross_section_per_fOhm_m2": 0.311, "the_bulk's_per_fOhm_m2": 0.419, "over_the_bulk's": 0.743, "over_the_bare_film's": 0.768, "quanta_with_the_chemical_potential_shifted_by_eV": {"-0.2": 6.55, "-0.1": 5.46, "+0.1": 4.79, "+0.2": 5.27}, "conductivity_over_the_bulk's_if_all_states_had_one_lifetime": 0.422}}, "density_of_states_at_the_chemical_potential_per_eV_and_atom_of_the_conductor": 0.468, "the_bulk's_density_of_states": 0.374, "mean_of_the_two_faces'_work_functions_eV": 4.84, "adsorption_energy_eV_per_atom": -1.4}}, "agreement_on_the_conductance_per_area": {"[001]": {"range_across_methods_as_percent_of_their_mean": 7, "it_is": "above the bulk's in every method"}, "[1-10]": {"range_across_methods_as_percent_of_their_mean": 6, "it_is": "below the bulk's in every method"}}, "inside_the_film": {"about": "In PBEsol. The shares of the conductance along [001] weigh each state by its projections on the atoms' spheres, which favour d orbitals.", "layers": 6, "spacings_of_the_top_layers_in_the_bulk_and_here_A": [[1.996, 1.991], [1.996, 1.994], [1.996, 1.998]], "the_cover": {"atoms_per_nm2": 8.9, "height_over_the_conductor's_highest_atom_A": 1.71, "bonds_within_1.25_times_its_shortest_A": {"Co": [2.24], "Al": [2.43, 2.43]}, "percent_of_the_conductance": 1.6}, "percent_of_the_conductance_by_layer_from_the_top": [["AlCo", 20.6], ["AlCo", 15.2], ["AlCo", 9.3], ["AlCo", 9.5], ["AlCo", 14.0], ["AlCo", 29.7]]}, "structure_in_PBEsol": {"repeat_A": [[2.8232, 0.0, 0.0], [0.0, 3.9926, 0.0]], "currents'_directions": {"[001]": [1.0, 0.0, 0.0], "[1-10]": [0.0, 1.0, 0.0]}, "atoms_A": [["Al", 1.515, -0.11, 7.431], ["Co", 0.103, 1.888, 7.622], ["Al", 1.515, 1.885, 9.53], ["Co", 0.103, -0.112, 9.546], ["Al", 1.515, -0.109, 11.518], ["Co", 0.103, 1.886, 11.537], ["Al", 1.515, 1.896, 13.54], ["Co", 0.103, -0.105, 13.51], ["Al", 1.515, -0.095, 15.5], ["Co", 0.103, 1.896, 15.538], ["Al", 1.515, 2.006, 17.642], ["Co", 0.103, 0.061, 17.379], ["Cl", 0.103, 2.991, 19.355]]}, "notes_on_the_results": {"doubts": ["Cl atoms this close in their rows probably repel one another, so they bind more weakly than in a sparser cover, and their overlap may be much of the change in conductance."]}, "run_times": ["PBEsol relaxation of a bulk crystal, in VASP (2 atoms): 5 s on 16 vCPUs (AMD EPYC).", "PBEsol bands of a bulk crystal, in VASP (2 atoms): 82 s on 16 vCPUs (AMD EPYC).", "r²SCAN relaxation of a bulk crystal, in VASP, 2 runs (2 atoms): 16 to 30 s each on 16 vCPUs (AMD EPYC).", "r²SCAN bands of a bulk crystal, in VASP (2 atoms): 194 s on 16 vCPUs (AMD EPYC).", "RPBE relaxation of a bulk crystal, in VASP, 2 runs (2 atoms): 6 to 12 s each on 16 vCPUs (AMD EPYC).", "RPBE bands of a bulk crystal, in VASP (2 atoms): 70 s on 16 vCPUs (AMD EPYC).", "PBEsol relaxation of a film, in VASP, 14 runs (12 to 13 atoms): 68 to 1,352 s each on 16 vCPUs (AMD EPYC, Intel Xeon).", "PBEsol single point of a film, in VASP, 7 runs (12 to 13 atoms): 142 to 338 s each on 16 vCPUs (AMD EPYC, Intel Xeon).", "PBEsol bands of a film, in VASP, 2 runs (12 to 13 atoms): 1,758 to 4,040 s each on 16 vCPUs (AMD EPYC, Intel Xeon).", "PBEsol single point of a bulk crystal, in VASP (2 atoms): 19 s on 16 vCPUs (AMD EPYC).", "r²SCAN bands of a film, in VASP, 2 runs (12 to 13 atoms): 4,306 to 8,408 s each on 16 vCPUs (AMD EPYC).", "r²SCAN single point of a bulk crystal, in VASP (2 atoms): 67 s on 16 vCPUs (AMD EPYC).", "RPBE bands of a film, in VASP, 2 runs (12 to 13 atoms): 1,917 to 2,147 s each on 16 vCPUs (Intel Xeon).", "RPBE single point of a bulk crystal, in VASP (2 atoms): 67 s on 16 vCPUs (AMD EPYC).", "PBEsol relaxation of a film, in VASP, which ended unfinished (13 atoms): 1,163 s on 16 vCPUs (AMD EPYC).", "PBEsol relaxation of a molecule, in VASP, 2 runs (2 atoms): 10 to 11 s each on 16 vCPUs (Intel Xeon).", "PBEsol single point of a molecule, in VASP (2 atoms): 6 s on 16 vCPUs (Intel Xeon).", "r²SCAN single point of a film, in VASP (12 atoms): 340 s on 16 vCPUs (AMD EPYC).", "r²SCAN relaxation of a molecule, in VASP, 2 runs (2 atoms): 20 to 36 s each on 16 vCPUs (Intel Xeon).", "r²SCAN single point of a molecule, in VASP (2 atoms): 18 s on 16 vCPUs (AMD EPYC).", "RPBE single point of a film, in VASP (12 atoms): 124 s on 16 vCPUs (AMD EPYC).", "RPBE relaxation of a molecule, in VASP, 2 runs (2 atoms): 8 to 14 s each on 16 vCPUs (AMD EPYC).", "RPBE single point of a molecule, in VASP (2 atoms): 9 s on 16 vCPUs (AMD EPYC)."]}